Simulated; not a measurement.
{"material": "amorphous Ti₈₉Si₁₁ oxide", "nominal_atomic_percent": {"O": 66.67, "Si": 3.67, "Ti": 29.67}, "how_its_cells_were_made": "The learned potential PET-MAD-S 1.6 cooled 6 melts of about 100 atoms (starting temperature 2600 to 3300 K) at 58 to 72 K/ps, with its pressure corrected to DFT's, to 45% of their starting temperature, and then to 300 K in a few ps. VASP, in r²SCAN+rVV10 without spin, then relaxed each glass's atoms and volume at 0 K. Springs kept the hot anions from pairing. So fast a quench leaves more disorder than a real glass has, and the composition may really crystallise or unmix.", "cell": "Number 4 of 6. One cell's values scatter about the glass's.", "atoms_in_the_cell": {"O": 68, "Si": 4, "Ti": 30}, "structure": {"method": "A learned potential's quench, last relaxed in r²SCAN+rVV10 by our DFT code.", "cubic_cell_side_angstrom": 10.528, "positions_angstrom": {"O": [[3.87, 6.4, 5.73], [9.54, 8.55, 7.12], [9.75, 9.18, 3.74], [2.07, 4.74, 10.3], [0.11, 2.38, 8.35], [4.46, 9.46, 0.28], [0.78, 0.0, 1.62], [9.12, 9.01, 1.11], [5.08, 6.5, 0.61], [1.23, 8.21, 0.19], [0.01, 7.04, 2.33], [6.88, 5.38, 5.35], [4.06, 3.38, 3.71], [2.54, 7.94, 7.09], [9.83, 1.7, 0.53], [0.17, 6.36, 5.99], [9.07, 3.74, 5.8], [0.98, 6.77, 8.51], [9.68, 0.25, 5.83], [5.46, 1.37, 0.74], [7.74, 1.83, 6.64], [10.09, 5.51, 0.46], [8.54, 3.58, 9.71], [8.51, 5.67, 7.94], [6.6, 3.9, 7.65], [9.48, 1.51, 3.34], [2.37, 5.65, 2.76], [5.87, 9.44, 2.48], [2.17, 4.73, 5.34], [5.12, 4.23, 9.44], [7.36, 6.38, 2.6], [9.19, 7.76, 9.4], [3.69, 9.35, 4.91], [3.48, 7.22, 9.55], [0.54, 2.38, 5.31], [1.46, 7.97, 4.49], [1.56, 0.35, 6.85], [1.52, 0.1, 4.21], [7.43, 10.29, 4.52], [10.14, 10.49, 8.92], [4.87, 8.88, 7.86], [4.17, 4.19, 1.23], [6.84, 9.06, 10.0], [10.45, 5.2, 3.88], [5.87, 8.22, 5.11], [8.89, 3.81, 1.9], [1.09, 3.34, 2.2], [3.19, 5.03, 8.07], [5.36, 0.72, 5.77], [0.78, 4.56, 7.39], [7.75, 0.66, 1.75], [5.29, 1.62, 8.34], [7.43, 9.6, 7.17], [2.85, 9.02, 2.49], [5.02, 1.24, 3.48], [7.4, 5.42, 0.27], [7.74, 0.68, 9.11], [7.42, 2.59, 4.3], [5.15, 3.21, 5.93], [2.29, 10.05, 9.45], [3.01, 1.17, 1.53], [3.05, 1.82, 5.38], [1.71, 2.12, 10.08], [5.12, 5.95, 3.43], [8.52, 7.46, 4.87], [6.07, 6.69, 8.62], [6.35, 3.45, 2.07], [2.86, 2.55, 8.0]], "Si": [[1.63, 1.15, 5.44], [2.32, 9.23, 4.0], [4.54, 2.07, 4.86], [8.77, 4.55, 0.48]], "Ti": [[7.87, 2.39, 2.52], [2.78, 9.95, 0.95], [1.67, 3.69, 8.8], [5.3, 8.12, 9.5], [9.12, 1.82, 5.16], [6.5, 0.71, 7.29], [3.82, 5.32, 10.19], [10.11, 7.61, 0.54], [9.58, 10.32, 2.31], [0.71, 5.12, 2.2], [4.66, 3.21, 7.9], [8.63, 9.33, 5.5], [5.67, 9.98, 4.19], [9.18, 1.81, 9.4], [4.25, 8.14, 6.26], [1.11, 1.83, 1.22], [9.84, 6.84, 7.68], [2.21, 6.0, 6.85], [0.28, 4.35, 5.59], [6.78, 6.77, 4.26], [7.13, 3.71, 5.9], [1.28, 0.83, 8.55], [2.11, 8.18, 8.99], [3.52, 5.14, 4.05], [8.57, 9.44, 8.71], [6.24, 10.28, 0.88], [7.03, 5.2, 8.88], [4.6, 2.52, 1.88], [5.97, 5.42, 1.78], [10.33, 7.25, 4.15]]}}, "density": {"method": "The volume that VASP's r²SCAN+rVV10 gave after the learned potential's quench.", "known_error": "It was 4% from the measured density (root mean square) in 45 oxide glasses and dense films.", "g_per_cm3": 3.75}, "thermal_conductivity": {"method": "Calculated by the harmonic theory of Allen and Feldman, in r²SCAN+rVV10 without spin, by our plane-wave PAW DFT code. That relaxed the cell's atoms again at its volume, to 0.003 eV/Å, and found its force constants by perturbation theory, at 500 eV and Γ. They were interpolated to 4×4×4 wavevectors, with the long-ranged forces of the Born charges. A mode's diffusivity sums its couplings to the others by the heat flux, and we gave that sum's delta function a Gaussian's standard deviation of 1.2 meV, which is four spacings of the lower half of the modes. The modes have Bose–Einstein statistics, and the structure is frozen at every temperature. Anharmonicity, the long free paths of sound waves, any electrons' heat and a film's interfaces are left out.", "known_error": "It usually reads low, and it failed its check on films. For about 55 bulk oxide glasses at room temperature, it gave a median 0.8 of the measured value, and 0.65 to 1.1 for eight in ten. About a quarter of those were measured as diffusivities, which we multiplied by our own heat capacities. For 19 oxide and nitride films the median was 0.8 too, but that range was 0.5 to 1.6, and it predicted the changes between one laboratory's films no better than assuming none. In–Zn and In–Ga–Zn oxides read 0.45 to 0.75, and no oxide of Hf or Zr could be checked. Other temperatures are nearly unchecked, and the cold values can be much lower still, as Si₃N₄'s was at 100 K.", "at_300_k_w_per_m_k": 1.12, "along_x_y_and_z_at_300_k_w_per_m_k": [1.11, 1.17, 1.09], "by_temperature_w_per_m_k": {"100 K": 0.484, "150 K": 0.723, "200 K": 0.901, "250 K": 1.03, "300 K": 1.12, "400 K": 1.24, "500 K": 1.31, "600 K": 1.35}}, "dielectric_response": {"method": "Perturbation theory in r²SCAN+rVV10 by our DFT code, on a shifted 2×2×2 mesh, with the ions' part from the harmonic modes at Γ. One soft mode can dominate that part in a cell.", "known_error": "These weren't themselves checked against measurements. In 356 oxide cells both constants were a median 2% above those of a method in VASP, whose static constant erred by about 25% against measured oxides. That one was 1.6 to 1.8 times too high for five of nine films with much La or Zr, and only 0.4 to 0.6 of the four highest measured constants, those of Nb₂O₅, SrTa₂O₆, LaLuO₃ and a bismuth borate.", "electronic_dielectric_constant": 5.17, "static_dielectric_constant": 26.2, "mean_born_charges_e": {"O": -2.53, "Si": 3.94, "Ti": 5.21}}, "run_times": ["r²SCAN+rVV10 relaxation, perturbation theory with a field and Allen–Feldman sums in our DFT code (102 atoms): 578 s on 16 vCPUs (AMD EPYC)."]}